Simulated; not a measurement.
{"material": "amorphous SiO₂/largely crystalline HfO₂ with an oxide layer of 50% Dy and 50% Ta", "family": "dipole layers between amorphous silica and largely crystalline hafnia", "design": {"dopant": "Ta", "codopant": "Dy", "share": 50}, "added_cations_1e14_per_cm2": {"Dy": 3.63, "Ta": 3.63}, "method": "Learned potentials made this structure. NEP89 quenched the two films, and PET-MAD relaxed them, and then, with every mass set to 25 u, melted the middle of the stack at 5000 K, held it at 3200 K for 4.5 ps, cooled it to 1400 K in 9 ps and then to 100 K, and relaxed it. r²SCAN in our DFT code at 500 eV (PAW, Γ point, dipole correction) then relaxed it for up to 12 steps, towards 0.12 eV/Å. Atoms tagged 0 stayed where the potentials put them, and those tagged 2 moved as one body. The undoped stacks' and crystalline oxides' values were calculated beforehand in our DFT code, with the same PAW files. A threshold shift is the vacuum step of a blank, which is the same stack with a layer of HfO₂, less this stack's. The learned potential is poor for open 4f shells, so it melted Y in place of Dy, and only the DFT relaxation tells the two apart. There Dy is trivalent, with its 4f electrons held in the core, so their levels are left out of the gap.", "check_against_measurements": "This method missed its check: for six elements, differences between mean shifts were 0.32 V off, where 0.25 was allowed and predicting no change gives 0.44. That supports a large change's direction, and not its size. The other quantities are unchecked. Measured with Dy alone, in other stacks: about −0.25 V from a 1 nm cap, of which an unknown share reached the interface (Van Elshocht et al., Journal of Vacuum Science and Technology B 27, 209, 2009).", "limits": "There is no silicon channel, gate metal or fixed charge, and the layer was put at the interface by hand. The potentials have no explicit long-range electrostatics. PET-MAD's energies favour large dipoles more than r²SCAN's do, so it probably exaggerates differences between layers. The slab's free faces can set its gap. The melt's height is fixed by an assumed volume for each oxide, which the added thickness mostly repeats.", "note": "This is one small glass. Its step scatters from glass to glass by 0.6 to 1.2 V, depending on the layer, so only the mean of many is a prediction. A state's shares are as our DFT code divides it among the atoms, and another division would give other shares.", "caution": "Some of these results are doubtful; see the notes after them.", "zero_of_the_shifts": "The blank only adds HfO₂ to HfO₂, which should shift nothing, yet its vacuum step lies 0.26 ± 0.05 V from that of the stack with no layer, for an unknown cause. So the zero of these shifts is unsure by about that much, and those from the blank were mostly more negative than the measured ones. This layer's mean shift is negative from the blank and positive from the stack with no layer, so the calculation doesn't show which way it moves a threshold.", "threshold_shift_of_all_cells_V": {"mean": -0.116, "standard_error": 0.074, "cells": 128, "mean_from_the_stack_with_no_layer": 0.149}, "r2SCAN": {"vacuum_step_hafnia_less_silica_eV": -1.292, "slab_gap_eV": 4.101, "highest_filled_state_shares": {"O": 0.95, "Si": 0.0, "Hf": 0.04, "Ta": 0.0, "Dy": 0.0}, "lowest_empty_state_shares": {"O": 0.38, "Si": 0.0, "Hf": 0.36, "Ta": 0.26, "Dy": 0.01}, "threshold_shift_V": -0.33, "largest_force_left_eV_per_angstrom": 0.116, "dopants": {"Dy": {"effective_coordination_number": 5.48, "oxygen_bond_angstrom": 2.256, "share_of_its_oxygens_on_Si": 0.32, "share_of_its_oxygens_on_Hf": 0.63}, "Ta": {"effective_coordination_number": 5.51, "oxygen_bond_angstrom": 1.972, "share_of_its_oxygens_on_Si": 0.14, "share_of_its_oxygens_on_Hf": 0.76}}, "Si_O_Si_bridges": 42, "oxygens_on_one_Si": 12, "O_O_bonds": 0}, "structure_from_the_learned_potentials": {"cell_angstrom": [10.5, 10.5, 29.0], "elements": "O Si O Si O O O Si Si Si Si O O O O O O O Si O O O O O O O O Si Si O O O Si Si Si Si O O O O O Si O Si Si O O Si O O O Si Si Si O O Si O O O O O O O O O O Si Si O O Si O O O O Hf O Hf O Hf O O O O O O O Hf O O O O Hf O Hf Hf Hf Hf Hf O O O O O O O O Hf Hf O O O O O O O O Hf Hf O O Hf O Hf O O Hf O Hf O Hf O O Hf O Hf O Hf Hf O Hf O O O O Ta Dy O O Ta O O O Dy O O O Ta O Ta O O Dy Dy O O O", "tags": "111000110111011110001100110111010010110011110001111000000001000001000001122112111111121221121221221122221211112111222112122222222112112122121122111111111111111111111111", "positions_angstrom": [[3.74, 7.989, 12.962], [3.168, 2.034, 11.932], [6.604, 2.394, 10.041], [8.991, 2.382, 6.284], [5.299, 9.043, 7.183], [9.316, 6.219, 5.198], [1.391, 8.562, 11.906], [9.583, 1.551, 11.209], [4.609, 7.704, 7.766], [0.353, 4.422, 10.363], [6.114, 2.304, 11.62], [1.77, 9.832, 9.611], [9.418, 9.768, 7.545], [2.161, 9.472, 14.368], [6.922, 5.679, 9.66], [1.419, 6.985, 13.95], [4.26, 5.128, 9.593], [3.86, 3.095, 8.071], [1.38, 1.75, 6.642], [6.755, 5.609, 5.19], [2.071, 2.864, 12.788], [4.894, 7.573, 9.37], [10.026, 8.776, 5.196], [5.055, 3.831, 5.931], [4.556, 2.773, 11.648], [8.697, 0.986, 9.947], [8.08, 2.36, 7.637], [5.416, 6.171, 10.094], [10.342, 7.013, 14.576], [9.411, 7.822, 13.581], [10.437, 7.407, 7.395], [5.54, 6.98, 17.576], [5.292, 5.45, 5.864], [2.692, 6.386, 6.214], [2.537, 0.692, 9.244], [8.342, 5.941, 8.823], [5.354, 6.35, 11.719], [9.649, 5.301, 9.614], [0.071, 2.704, 6.556], [8.96, 0.892, 5.579], [1.754, 4.286, 9.511], [2.175, 8.309, 13.297], [0.684, 5.074, 11.807], [0.729, 9.424, 10.74], [9.948, 10.167, 6.047], [8.339, 5.241, 7.382], [8.464, 3.611, 5.364], [7.51, 1.548, 8.971], [0.039, 0.202, 11.507], [10.276, 2.903, 10.683], [3.282, 0.71, 12.833], [4.161, 2.634, 6.549], [5.199, 0.071, 7.698], [8.218, 5.172, 5.764], [0.951, 0.298, 6.044], [2.693, 2.35, 5.877], [10.4, 7.28, 5.764], [2.547, 5.174, 7.308], [3.906, 0.121, 8.676], [10.117, 8.594, 9.917], [8.208, 7.57, 8.664], [5.4, 6.366, 7.23], [3.919, 6.022, 5.18], [6.625, 0.3, 8.405], [1.715, 1.569, 8.206], [2.577, 1.643, 10.507], [4.995, 1.237, 6.572], [9.597, 8.398, 8.395], [3.162, 4.442, 8.635], [3.12, 7.67, 7.108], [1.366, 6.71, 5.363], [4.55, 6.536, 13.138], [6.813, 9.069, 14.363], [1.916, 9.796, 23.815], [1.916, 6.298, 23.82], [3.181, 2.979, 19.898], [3.086, 0.984, 19.905], [1.914, 2.795, 23.816], [3.154, 9.92, 17.129], [0.246, 5.916, 19.656], [6.967, 1.158, 19.637], [1.03, 5.306, 17.118], [8.471, 2.602, 19.599], [6.469, 3.622, 15.692], [6.341, 1.297, 17.824], [4.321, 4.548, 21.806], [10.011, 8.63, 18.396], [9.57, 4.553, 21.805], [3.066, 8.046, 23.391], [6.373, 9.684, 20.006], [8.753, 0.017, 19.697], [9.574, 8.045, 21.806], [3.715, 9.56, 19.194], [3.063, 1.046, 23.388], [6.841, 1.048, 22.003], [1.587, 4.724, 13.526], [0.48, 9.796, 22.286], [5.731, 6.297, 22.29], [4.248, 7.497, 19.106], [8.02, 8.642, 19.151], [9.567, 1.052, 21.803], [1.596, 4.548, 22.001], [9.607, 9.8, 23.754], [9.605, 2.8, 23.756], [7.532, 6.478, 15.961], [9.608, 6.297, 23.762], [8.176, 6.755, 19.621], [0.354, 2.771, 17.747], [0.763, 7.088, 17.969], [4.819, 4.395, 19.64], [6.845, 4.549, 22.0], [4.819, 3.96, 17.614], [7.738, 8.918, 17.127], [9.366, 0.817, 17.455], [4.317, 1.047, 21.806], [7.168, 6.297, 23.819], [4.358, 9.798, 23.764], [6.183, 1.241, 15.035], [7.468, 2.489, 14.191], [8.312, 1.048, 23.388], [3.202, 5.785, 19.199], [4.358, 6.295, 23.759], [8.317, 8.047, 23.39], [1.6, 8.047, 22.0], [3.063, 4.545, 23.39], [7.164, 2.799, 23.817], [6.848, 8.046, 22.002], [5.727, 2.799, 22.29], [7.166, 9.796, 23.816], [8.75, 4.871, 19.66], [8.87, 4.699, 17.563], [5.728, 9.796, 22.291], [6.827, 4.598, 19.044], [1.16, 0.455, 19.562], [0.478, 2.798, 22.287], [1.296, 3.347, 15.148], [8.315, 4.548, 23.389], [1.592, 1.047, 21.999], [5.112, 2.149, 16.614], [0.48, 6.298, 22.29], [3.606, 1.238, 17.997], [6.726, 5.038, 17.086], [4.322, 8.053, 21.809], [4.354, 2.797, 23.758], [9.577, 10.338, 14.867], [5.694, 2.601, 20.264], [9.851, 9.746, 16.619], [8.488, 9.711, 13.163], [2.52, 7.948, 17.754], [8.884, 1.575, 12.679], [10.31, 3.922, 16.289], [1.188, 10.277, 16.641], [3.6, 1.028, 15.568], [0.367, 2.918, 20.241], [1.706, 1.141, 14.488], [6.302, 0.85, 12.38], [10.413, 7.71, 16.071], [4.741, 9.138, 16.138], [10.035, 1.465, 19.195], [10.271, 5.382, 14.702], [6.353, 7.932, 15.848], [5.426, 6.328, 20.234], [5.404, 6.8, 14.49], [4.868, 10.285, 14.03], [1.637, 4.214, 19.047], [3.455, 5.363, 13.351], [9.076, 2.945, 15.291], [6.841, 3.412, 12.577]]}, "structure_after_r2SCAN": {"cell_angstrom": [10.5, 10.5, 29.0], "elements": "O Si O Si O O O Si Si Si Si O O O O O O O Si O O O O O O O O Si Si O O O Si Si Si Si O O O O O Si O Si Si O O Si O O O Si Si Si O O Si O O O O O O O O O O Si Si O O Si O O O O Hf O Hf O Hf O O O O O O O Hf O O O O Hf O Hf Hf Hf Hf Hf O O O O O O O O Hf Hf O O O O O O O O Hf Hf O O Hf O Hf O O Hf O Hf O Hf O O Hf O Hf O Hf Hf O Hf O O O O Ta Dy O O Ta O O O Dy O O O Ta O Ta O O Dy Dy O O O", "tags": "111000110111011110001100110111010010110011110001111000000001000001000001122112111111121221121221221122221211112111222112122222222112112122121122111111111111111111111111", "positions_angstrom": [[3.888, 8.072, 12.851], [3.201, 2.135, 11.801], [6.61, 2.486, 9.893], [8.991, 2.382, 6.284], [5.299, 9.043, 7.183], [9.316, 6.219, 5.198], [1.547, 8.698, 11.832], [9.63, 1.604, 11.09], [4.609, 7.704, 7.766], [0.372, 4.48, 10.312], [6.136, 2.37, 11.46], [1.745, 9.821, 9.494], [9.418, 9.768, 7.545], [2.373, 9.581, 14.297], [6.925, 5.657, 9.622], [1.543, 7.108, 13.805], [4.256, 5.149, 9.582], [3.86, 3.095, 8.071], [1.38, 1.75, 6.642], [6.755, 5.609, 5.19], [2.12, 2.998, 12.625], [4.908, 7.582, 9.362], [10.026, 8.776, 5.196], [5.055, 3.831, 5.931], [4.587, 2.866, 11.508], [8.709, 0.997, 9.886], [8.08, 2.36, 7.637], [5.439, 6.171, 10.064], [10.43, 7.168, 14.335], [9.529, 7.948, 13.293], [10.437, 7.407, 7.395], [5.705, 7.21, 17.298], [5.292, 5.45, 5.864], [2.692, 6.386, 6.214], [2.536, 0.682, 9.212], [8.342, 5.941, 8.823], [5.471, 6.381, 11.675], [9.668, 5.346, 9.581], [0.071, 2.704, 6.556], [8.96, 0.892, 5.579], [1.765, 4.294, 9.483], [2.342, 8.429, 13.213], [0.727, 5.182, 11.714], [0.763, 9.448, 10.68], [9.948, 10.167, 6.047], [8.339, 5.241, 7.382], [8.464, 3.611, 5.364], [7.509, 1.552, 8.93], [0.089, 0.261, 11.4], [10.299, 2.96, 10.587], [3.299, 0.806, 12.682], [4.161, 2.634, 6.549], [5.199, 0.071, 7.698], [8.218, 5.172, 5.764], [0.951, 0.298, 6.044], [2.693, 2.35, 5.877], [10.4, 7.28, 5.764], [2.547, 5.174, 7.308], [3.906, 0.121, 8.676], [10.122, 8.592, 9.921], [8.208, 7.57, 8.664], [5.4, 6.366, 7.23], [3.919, 6.022, 5.18], [6.625, 0.3, 8.405], [1.715, 1.569, 8.206], [2.562, 1.676, 10.428], [4.995, 1.237, 6.572], [9.597, 8.398, 8.395], [3.162, 4.442, 8.635], [3.12, 7.67, 7.108], [1.366, 6.71, 5.363], [4.682, 6.621, 13.086], [6.893, 9.213, 14.101], [2.248, 10.11, 23.419], [2.249, 6.612, 23.424], [3.441, 3.255, 19.575], [3.314, 1.266, 19.599], [2.246, 3.11, 23.42], [3.283, 10.161, 16.836], [0.494, 6.151, 19.297], [7.196, 1.447, 19.247], [1.232, 5.542, 16.776], [8.709, 2.868, 19.29], [6.66, 3.838, 15.394], [6.521, 1.591, 17.463], [4.653, 4.862, 21.41], [10.176, 8.85, 18.115], [9.902, 4.868, 21.409], [3.399, 8.361, 22.995], [6.558, 9.993, 19.677], [8.965, 0.258, 19.435], [9.906, 8.36, 21.41], [3.883, 9.849, 18.905], [3.395, 1.36, 22.992], [7.174, 1.363, 21.606], [1.714, 4.86, 13.394], [0.813, 10.11, 21.89], [6.064, 6.612, 21.894], [4.434, 7.796, 18.843], [8.234, 8.881, 18.944], [9.899, 1.367, 21.407], [1.928, 4.862, 21.605], [9.939, 10.114, 23.358], [9.937, 3.114, 23.36], [7.769, 6.759, 15.716], [9.941, 6.612, 23.366], [8.426, 6.99, 19.39], [0.545, 2.964, 17.46], [0.947, 7.324, 17.63], [5.056, 4.696, 19.272], [7.178, 4.863, 21.604], [4.974, 4.243, 17.262], [7.882, 9.173, 16.91], [9.488, 1.049, 17.202], [4.649, 1.362, 21.41], [7.5, 6.612, 23.423], [4.69, 10.113, 23.368], [6.274, 1.439, 14.754], [7.619, 2.652, 13.998], [8.644, 1.362, 22.992], [3.418, 6.074, 18.923], [4.69, 6.609, 23.363], [8.649, 8.361, 22.994], [1.933, 8.361, 21.604], [3.395, 4.86, 22.994], [7.497, 3.114, 23.421], [7.18, 8.36, 21.606], [6.06, 3.113, 21.894], [7.499, 10.11, 23.42], [8.973, 5.116, 19.341], [9.073, 4.945, 17.243], [6.061, 10.111, 21.895], [7.047, 4.872, 18.678], [1.368, 0.668, 19.278], [0.81, 3.112, 21.891], [1.487, 3.521, 14.965], [8.647, 4.862, 22.993], [1.924, 1.361, 21.603], [5.22, 2.397, 16.304], [0.812, 6.613, 21.894], [3.781, 1.507, 17.679], [6.905, 5.287, 16.736], [4.655, 8.367, 21.413], [4.687, 3.111, 23.362], [9.658, 10.46, 14.596], [5.968, 2.907, 19.881], [9.956, 9.971, 16.37], [8.54, 9.809, 12.894], [2.69, 8.213, 17.473], [8.926, 1.643, 12.541], [10.454, 4.119, 16.034], [1.287, 10.541, 16.372], [3.703, 1.233, 15.294], [0.642, 3.193, 19.882], [1.767, 1.282, 14.309], [6.301, 0.876, 12.103], [10.511, 7.926, 15.796], [4.911, 9.388, 15.925], [10.261, 1.7, 18.925], [10.336, 5.538, 14.473], [6.518, 8.168, 15.668], [5.696, 6.635, 19.868], [5.538, 6.896, 14.424], [4.961, 10.444, 13.807], [1.897, 4.471, 18.667], [3.591, 5.449, 13.296], [9.282, 3.07, 15.036], [6.915, 3.471, 12.37]]}, "notes_on_the_results": {"known_limit": "Where our DFT code holds a lanthanide's 4f shell in the core, it uses pslibrary's PAW files with an added f projector. That projector was set by agreement with VASP, so a repeat in VASP isn't wholly independent. "}, "run_times": ["melt and quench of 2 cells with the learned potential PET-MAD, 64 runs (168 atoms): 2,017 to 6,355 s each on 4 vCPUs (AMD EPYC, Intel Xeon).", "r²SCAN relaxation in our DFT code, 128 runs (168 atoms): 111 to 1,017 s each on 16 vCPUs (AMD EPYC, Intel Xeon).", "HSE06 single point in our DFT code, 4 runs (168 atoms): 610 to 1,222 s each on 16 vCPUs (AMD EPYC, Intel Xeon)."]}